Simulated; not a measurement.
{"step": "Ir(cyclo[CCHCHCHCH])(CO)2* → Ir(CO)2* + cyclo[CCHCHCHCH]*", "face": "IrSi(011)", "about": "Part of a network of reactions for the thermal atomic layer deposition of IrSi on itself. The slab was cut from the crystal at rev-vdW-DF2's lattice (a = 5.556, b = 3.295, c = 6.265 Å), and is 7.4 Å thick, with its lowest 50% of atoms held and Si outermost. In rev-vdW-DF2 it had the lowest surface energy, by only 1 to 3%, of 38 endings of 9 low-index faces that aren't polar, each in its smallest cell, at chemical potentials midway between those of the film's equilibria with its two neighbouring solids. In rev-vdW-DF2's tests of this slab with Cl, CO and an adatom, a finer k-mesh than the energies' moved an energy of adsorption by up to 0.03 eV (1.6%), and more held layers by 0.07 eV (4.1%), where the percentages are of those energies' mean size.", "method": "Plane-wave PAW DFT in our DFT code. rev-vdW-DF2 made the structures and vibrations, from starts that learned potentials proposed, and r²SCAN+rVV10, optB88-vdW and RPBE are single points on those structures. optB88-vdW is close kin to rev-vdW-DF2, so their agreement shows little, and RPBE has no dispersion, so it binds large fragments too weakly. A star marks what is adsorbed. Each fragment is alone in its cell on a clean face, where a film that grows is crowded and rough. Energies are electronic, with no zero-point energy unless they say so. The slab is Ir48Si48, with its lowest 48 atoms held, in a cell of 1.57 nm² by 25 Å, with a dipole correction. Its k-mesh is 2×2 shifted for structures and 2×2 shifted for energies, which are extrapolated from a Gaussian smearing of 0.2 eV. Each energy had a search for lower electronic states. rev-vdW-DF2's also tested for a magnet, and the other methods have spin only where it found one. Wavenumbers are with the slab held still, so by the reduced mass the stretch of a bond to one of its atoms is too low, by up to about half where that atom is much the lighter. Reactants and products are each at their lowest found, and apart, from runs that aren't among those timed here. Atoms count as bonded within 1.22 times the sum of their covalent radii plus 0.1 Å, and hollows of different stacking aren't told apart.", "search": "The learned potential PET-MAD began 32 scans, and refined the lowest, which it also tried at 24 other places. Another learned potential climbed from 32 copies of the lowest tops. DFT tried 3 of the lowest paths, and a lower one may exist. Moves between sites and conformers are taken to be faster than the step. One calculator jumped between all these structures, which is the likely cause of any warning on its trajectory's energy.", "known_errors": ["Against 15 barriers of small molecules on Ru, Rh, Ir and NiAl, derived from measurements (three are those of functionals that match molecular beams, one of them RPBE), the mean absolute error was 0.41 eV (46% of the mean size) in rev-vdW-DF2, 0.50 (55%) in r²SCAN+rVV10, 0.35 (39%) in optB88-vdW and 0.16 (18%) in RPBE. On average rev-vdW-DF2 put the 7 from the gas 0.56 eV (77%) too low, the 5 splittings on the surface 0.29 eV (31%) too low and the 3 recombinations 0.28 eV (22%) too high. In rev-vdW-DF2, 29 differences between them of over 0.2 eV (0.87 on average) were 58% off, and 86% had the right sign. So rev-vdW-DF2 missed our pass mark (0.2 eV and 25%, with differences under 50% off and 85% right in sign). RPBE met it. Trends between faces are barely tested. No measured case had a halogen, a precursor or a large ligand, or was on Mo or a silicide.", "In all 26 whole reactions that were checked against tabulated enthalpies (of metal halides, carbonyls and RuO₄), all four methods put the way from the gaseous precursor to the film too far uphill, by a mean 1.6 to 1.9 eV a molecule (47% to 57% of the mean size). Their spread doesn't show this error, and how it's shared among the steps is unknown.", "A random 162 steps were searched again on PET-MAD alone, about three times as hard and from another seed. In rev-vdW-DF2 its top was over 0.1 eV lower (about 14% of a typical barrier) in 24, and that much higher in 11. Only 10 of the lower ones were converged saddles that lead to the products, and those were at most 0.5 eV lower.", "As a test of the program alone, VASP made r²SCAN+rVV10 single points on the same structures for 1099 steps of smaller fragments without spin. Its barriers differed from our DFT code's by a mean 0.004 eV (0.6% of their mean size), and by at most 0.03."], "outcome": "The top is a saddle that was converged on DFT's forces, with a negative curvature along its mode. DFT relaxations from its two sides gave the structures before and after it. Those could stop at 0.05 eV/Å, so either may be a shelf and no true minimum.", "top_above_the_reactants_eV": {"rev-vdW-DF2": 0.78, "r²SCAN+rVV10": 0.86, "optB88-vdW": 0.62, "RPBE": 0.58, "range": "0.28 eV, 39% of their mean size (0.24 eV without RPBE)"}, "reaction_energy_eV": {"rev-vdW-DF2": -0.21, "r²SCAN+rVV10": -0.32, "optB88-vdW": -0.27, "RPBE": -0.37, "range": "0.16 eV, 55% of their mean size (0.11 eV without RPBE)", "signs": "agree"}, "rates": {"about": "By transition-state theory, at kT/h over the highest in free energy of the top and the two sides, with no tunnelling, diffusion or count of equivalent paths. Where two fragments meet, a constant is per site, and is to be multiplied by both coverages. The adsorbate's atoms vibrate harmonically on a rigid slab, with imaginary modes and those under 50 cm⁻¹ raised to that, which understates the entropy of what is loosely bound.", "°C": [200, 300, 400], "forward": {"rev-vdW-DF2_zero_point_change_to_the_top_eV": -0.01, "rev-vdW-DF2_prefactor_over_the_top_at_300_°C_per_s": "4.0e+13", "log10_rate_constant_per_s": {"rev-vdW-DF2": [5.3, 6.8, 7.9], "r²SCAN+rVV10": [4.5, 6.1, 7.3], "optB88-vdW": [7.0, 8.2, 9.1], "RPBE": [7.5, 8.6, 9.4], "range": [3.0, 2.5, 2.1], "range_without_RPBE": [2.5, 2.1, 1.8]}}, "backward": {"rev-vdW-DF2_zero_point_change_to_the_top_eV": -0.02, "rev-vdW-DF2_prefactor_over_the_top_at_300_°C_per_s": "4.5e+12", "log10_rate_constant_per_s": {"rev-vdW-DF2": [2.4, 4.2, 5.5], "r²SCAN+rVV10": [0.3, 2.5, 4.1], "optB88-vdW": [3.5, 5.1, 6.2], "RPBE": [2.8, 4.6, 5.8], "range": [3.2, 2.6, 2.1], "range_without_RPBE": [3.2, 2.6, 2.1]}}}, "in_rev-vdW-DF2": {"apart": {"Ir(cyclo[CCHCHCHCH])(CO)2*": "Ir to 3 Ir and 2 Si; C to 1 Ir (×2); C to 1 Si (×2)", "Ir(CO)2*": "Ir to 4 Ir and 2 Si", "cyclo[CCHCHCHCH]*": "C to 1 Ir and 1 Si; C to 1 Si"}, "along_the_path": {"before": {"eV_against_the_top_on_the_structures_mesh": -0.7, "parting_Ir1–C2_Å": 2.21, "bonded": "Ir to 3 Ir and 2 Si; C to 1 Ir; C to 1 Si (×2)"}, "top": {"eV_against_the_top_on_the_structures_mesh": 0.0, "parting_Ir1–C2_Å": 3.21, "bonded": "Ir to 4 Ir and 2 Si; C to 1 Ir and 1 Si; C to 1 Si"}, "after": {"eV_against_the_top_on_the_structures_mesh": -0.23, "parting_Ir1–C2_Å": 3.48, "bonded": "Ir to 4 Ir and 2 Si; C to 1 Ir and 1 Si"}}, "at_the_top": {"bonds_to_the_slab_Å": {"Ir1–Si(s)": [2.31, 2.69], "Ir1–Ir(s)": [2.83, 2.87, 2.9, 2.96], "C2–Si(s)": [2.04], "C2–Ir(s)": [2.11], "C9–Si(s)": [2.13]}, "own_bonds_Å": {"C2–C3": 1.43, "C3–C5": 1.41, "C5–C7": 1.39, "C2–C9": 1.48, "C7–C9": 1.43, "Ir1–C11": 1.88, "C11–O12": 1.16, "Ir1–C13": 1.88, "C13–O14": 1.15}, "bader_charge_e": -1.14, "bader_charges_e": {"Ir1": -0.11, "C2": -0.47, "C3": -0.05, "C5": -0.03, "C7": -0.03, "C9": -0.33, "C11": 0.94, "O12": -1.11, "C13": 0.97, "O14": -1.1}, "work_function_eV": {"clean": 4.95, "with_it": 4.93}, "d_band_centre_of_the_bonded_atoms_when_clean_eV": -2.11, "largest_move_of_a_slab_atom_Å": 0.37, "wavenumbers_cm-1": "80i 48 60 69 84 89 98 110 117 140 200 235 342 392 414 460 481 502 503 542 581 701 750 804 818 825 887 998 1030 1053 1105 1166 1260 1292 1398 1437 1978 2014 3072 3075 3122 3139", "structure_Å": "Ir1 0.00 0.00 1.08; C2 -3.09 -0.75 1.50; C3 -3.58 0.12 2.51; H4 -3.56 1.21 2.47; C5 -4.10 -0.63 3.58; H6 -4.52 -0.21 4.49; C7 -4.02 -1.98 3.27; H8 -4.32 -2.82 3.90; C9 -3.43 -2.11 1.97; H10 -2.93 -3.01 1.61; C11 0.62 1.46 2.10; O12 1.05 2.28 2.79; C13 -0.41 -1.15 2.51; O14 -0.59 -1.86 3.41; Si(s) -0.22 0.02 -1.60; Ir(s) 1.86 1.15 -0.92; Ir(s) -2.44 -0.27 -0.46; Ir(s) -0.44 -2.21 -0.62; Ir(s) -0.77 2.25 -0.53; Si(s) 1.77 -1.14 0.13; Si(s) -4.47 -1.53 0.22"}}, "doubts": ["Some of these results are doubtful; see the notes after them."], "notes_on_the_results": {"doubts": ["Ir(cyclo[CCHCHCHCH])(CO)2* has a ring that lies on the slab, and holds its Ir by only one carbon, so it's well on the way to splitting."]}, "run_times": ["a search for a fragment's poses with the learned potential PET-MAD (110 atoms): 1,212 s on 16 vCPUs (Intel Xeon).", "a search for a step's saddles with the learned potential PET-MAD (110 atoms): 904 s on 16 vCPUs (AMD EPYC).", "rev-vdW-DF2 search for a saddle and its ends in our DFT code, with the learned potential PET-MAD choosing the steps, 2 runs (110 atoms): 684 to 1,377 s each on 16 vCPUs (AMD EPYC).", "rev-vdW-DF2 relaxation of a slab in our DFT code (96 atoms): 55 s on 16 vCPUs (AMD EPYC).", "rev-vdW-DF2 single point on a slab in our DFT code, with a search for lower electronic states, 3 runs (96 to 110 atoms): 29 to 474 s each on 16 vCPUs (AMD EPYC, Intel Xeon).", "r²SCAN+rVV10 single point on a slab in our DFT code, with a search for lower electronic states, 2 runs (96 to 110 atoms): 116 to 186 s each on 16 vCPUs (AMD EPYC).", "optB88-vdW single point on a slab in our DFT code, with a search for lower electronic states, 2 runs (96 to 110 atoms): 31 to 67 s each on 16 vCPUs (AMD EPYC).", "RPBE single point on a slab in our DFT code, with a search for lower electronic states, 2 runs (96 to 110 atoms): 21 to 34 s each on 16 vCPUs (AMD EPYC).", "searches for saddles and their ends with a learned potential, and not DFT (110 atoms): 11 s on one shared H100.", "rev-vdW-DF2 force constants of an adsorbate by finite differences in our DFT code, 3 runs (110 atoms): 591 to 815 s each on 16 vCPUs (AMD EPYC, Intel Xeon)."]}